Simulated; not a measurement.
{"material": "amorphous Zr₄₈Ti₂₁Ga₁₆Al₁₅ oxide", "nominal_atomic_percent": {"Al": 5.27, "Ga": 5.62, "O": 64.85, "Ti": 7.38, "Zr": 16.87}, "how_its_cells_were_made": "The learned potential PET-MAD-S 1.6 cooled 6 melts of about 100 atoms (starting temperature 3500 to 3900 K) at 78 to 86 K/ps, with its pressure corrected to DFT's, to 45% of their starting temperature, and then to 300 K in a few ps. VASP, in r²SCAN+rVV10 without spin, then relaxed each glass's atoms and volume at 0 K. Springs kept the hot anions from pairing. So fast a quench leaves more disorder than a real glass has, and the composition may really crystallise or unmix.", "cell": "Number 3 of 6. One cell's values scatter about the glass's.", "atoms_in_the_cell": {"Al": 5, "Ga": 5, "O": 63, "Ti": 7, "Zr": 17}, "structure": {"method": "A learned potential's quench, last relaxed in r²SCAN+rVV10 by our DFT code.", "cubic_cell_side_angstrom": 10.393, "positions_angstrom": {"Al": [[2.39, 0.96, 7.24], [3.63, 0.4, 10.16], [9.83, 2.11, 0.64], [10.09, 4.37, 6.57], [4.92, 4.6, 9.55]], "Ga": [[3.45, 1.66, 4.54], [3.26, 2.78, 1.76], [8.5, 8.09, 8.01], [9.98, 0.41, 8.27], [6.63, 1.74, 0.14]], "O": [[1.25, 10.08, 7.68], [6.42, 0.43, 9.19], [4.85, 8.63, 1.75], [3.91, 5.82, 2.45], [9.25, 5.88, 3.24], [9.97, 0.68, 4.2], [2.4, 9.99, 0.78], [2.02, 7.99, 6.03], [4.67, 0.2, 3.98], [4.49, 7.92, 4.29], [9.21, 9.41, 9.23], [7.43, 0.3, 4.17], [1.7, 6.07, 4.12], [8.52, 4.81, 0.49], [3.42, 6.77, 7.68], [10.13, 7.99, 7.03], [3.79, 4.08, 8.19], [4.85, 8.47, 6.73], [6.64, 5.19, 8.95], [9.57, 4.11, 8.29], [2.22, 0.56, 5.55], [1.32, 5.1, 6.76], [1.51, 9.07, 3.76], [3.54, 4.28, 0.37], [9.88, 8.47, 1.61], [0.68, 5.99, 1.24], [7.41, 2.78, 7.23], [6.76, 5.65, 3.93], [2.29, 7.75, 1.9], [6.41, 0.59, 6.33], [6.68, 7.9, 9.03], [1.73, 2.59, 7.5], [4.55, 6.42, 9.89], [9.9, 3.04, 5.39], [8.89, 5.55, 6.17], [2.34, 1.26, 2.96], [5.79, 2.98, 9.38], [0.41, 1.19, 9.69], [4.16, 2.34, 6.21], [4.98, 0.78, 0.96], [9.53, 2.97, 2.37], [9.33, 0.37, 6.61], [1.56, 5.39, 9.32], [0.41, 3.54, 0.18], [7.26, 2.85, 4.09], [7.03, 8.26, 3.7], [7.33, 0.18, 1.6], [6.73, 2.84, 1.62], [4.44, 2.8, 3.22], [2.84, 1.96, 0.2], [7.21, 7.75, 1.13], [9.08, 6.68, 9.33], [1.9, 3.83, 2.5], [6.41, 5.44, 1.35], [7.51, 8.16, 6.35], [1.54, 7.86, 9.66], [9.62, 8.35, 4.31], [3.83, 5.31, 5.46], [2.24, 3.28, 4.86], [10.04, 0.57, 1.55], [4.36, 9.13, 9.58], [8.37, 2.28, 9.95], [3.71, 0.89, 8.41]], "Ti": [[2.95, 3.99, 6.53], [3.63, 7.24, 5.8], [7.39, 6.32, 10.32], [2.92, 4.88, 3.7], [4.82, 7.78, 8.53], [10.21, 5.31, 10.23], [7.87, 3.68, 8.77]], "Zr": [[6.12, 1.51, 2.99], [8.21, 1.7, 5.54], [0.53, 7.24, 2.97], [0.61, 2.42, 3.65], [0.51, 9.47, 0.19], [5.73, 6.96, 2.62], [8.24, 6.78, 4.85], [2.02, 3.29, 9.37], [5.51, 1.7, 7.7], [0.58, 9.54, 5.61], [8.9, 9.86, 2.85], [6.2, 9.34, 0.34], [3.12, 9.54, 2.67], [6.08, 9.26, 5.21], [7.83, 4.35, 2.6], [2.72, 6.33, 0.57], [1.34, 7.01, 7.82]]}}, "density": {"method": "The volume that VASP's r²SCAN+rVV10 gave after the learned potential's quench.", "known_error": "It was 4% from the measured density (root mean square) in 45 oxide glasses and dense films.", "g_per_cm3": 5.0}, "thermal_conductivity": {"method": "Calculated by the harmonic theory of Allen and Feldman, in r²SCAN+rVV10 without spin, by our plane-wave PAW DFT code. That relaxed the cell's atoms again at its volume, to 0.003 eV/Å, and found its force constants by perturbation theory, at 500 eV and Γ. They were interpolated to 4×4×4 wavevectors, with the long-ranged forces of the Born charges. A mode's diffusivity sums its couplings to the others by the heat flux, and we gave that sum's delta function a Gaussian's standard deviation of 1.3 meV, which is four spacings of the lower half of the modes. The modes have Bose–Einstein statistics, and the structure is frozen at every temperature. Anharmonicity, the long free paths of sound waves, any electrons' heat and a film's interfaces are left out.", "known_error": "It usually reads low, and it failed its check on films. For about 55 bulk oxide glasses at room temperature, it gave a median 0.8 of the measured value, and 0.65 to 1.1 for eight in ten. About a quarter of those were measured as diffusivities, which we multiplied by our own heat capacities. For 19 oxide and nitride films the median was 0.8 too, but that range was 0.5 to 1.6, and it predicted the changes between one laboratory's films no better than assuming none. In–Zn and In–Ga–Zn oxides read 0.45 to 0.75, and no oxide of Hf or Zr could be checked. Other temperatures are nearly unchecked, and the cold values can be much lower still, as Si₃N₄'s was at 100 K.", "at_300_k_w_per_m_k": 1.09, "along_x_y_and_z_at_300_k_w_per_m_k": [1.01, 1.08, 1.17], "by_temperature_w_per_m_k": {"100 K": 0.482, "150 K": 0.711, "200 K": 0.881, "250 K": 1.0, "300 K": 1.09, "400 K": 1.2, "500 K": 1.26, "600 K": 1.29}}, "dielectric_response": {"method": "Perturbation theory in r²SCAN+rVV10 by our DFT code, on a shifted 2×2×2 mesh, with the ions' part from the harmonic modes at Γ. One soft mode can dominate that part in a cell.", "known_error": "These weren't themselves checked against measurements. In 356 oxide cells both constants were a median 2% above those of a method in VASP, whose static constant erred by about 25% against measured oxides. That one was 1.6 to 1.8 times too high for five of nine films with much La or Zr, and only 0.4 to 0.6 of the four highest measured constants, those of Nb₂O₅, SrTa₂O₆, LaLuO₃ and a bismuth borate.", "electronic_dielectric_constant": 4.55, "static_dielectric_constant": 19.4, "mean_born_charges_e": {"Al": 3.18, "Ga": 3.2, "O": -2.42, "Ti": 4.66, "Zr": 5.18}}, "run_times": ["r²SCAN+rVV10 relaxation, perturbation theory with a field and Allen–Feldman sums in our DFT code (97 atoms): 490 s on 16 vCPUs (AMD EPYC)."]}